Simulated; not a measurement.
{"formula": "Cs4Au2HBr", "space_group": "P2/m", "property": "Mössbauer parameters", "of": {"nucleus": "197Au"}, "method": {"name": "r²SCAN+rVV10", "program": "dft", "known_error": "Those of linear gold(I) were 11 to 38% too small, and those of square-planar gold(III) up to 1.9 mm/s off, most of all where the measured one is near zero."}, "notes": ["Spin–orbit coupling is left out, which can move the gradients at and beside Au. In our tests it moved some heavy elements' by next to nothing, and Bi's in Bi₂Se₃ by over half.", "Where the asymmetry is near 1, the signs and Vzz's axis say little.", "The line was fitted to shifts from −1.47 to +2.45 mm/s, so one outside that range may be further off.", "The remaining notes are on the crystal's structure and ground state.", "In our tests on compounds of Rh, Ir, Pd, Pt or Au with oxygen or a halogen, the gap in r²SCAN+rVV10 was typically 30 to 50% narrower than HSE06's, which may itself be too wide."], "structure": {"cell": {"a": 8.559, "b": 4.926, "c": 8.663, "beta": 109.06}, "sites": [["Cs", "2m", 0.2298, 0, 0.731], ["Cs", "2n", 0.2368, 0.5, 0.26], ["Au", "1a", 0, 0, 0], ["Au", "1e", 0.5, 0.5, 0], ["H", "1f", 0, 0.5, 0.5], ["Br", "1g", 0.5, 0, 0.5]], "relaxed_in": "r²SCAN+rVV10", "starting_structure": "a calculated one from the Alexandria database"}, "values": {"sites": {"Au1": {"isomer_shift_mm_per_s": null, "quadrupole_splitting_mm_per_s": 0.2, "Vzz_1e21_V_per_m2": 1.75, "asymmetry": 0.81, "Vzz_axis": "at 44° to its shortest bond (to Cs)"}, "Au2": {"isomer_shift_mm_per_s": null, "quadrupole_splitting_mm_per_s": 0.15, "Vzz_1e21_V_per_m2": 1.26, "asymmetry": 0.88, "Vzz_axis": "at 43° to its shortest bond (to Cs)"}}}, "ground_state": {"method": "r²SCAN+rVV10", "program": "dft", "energy_above_hull_meV_per_atom": 87, "magnetic_order": "none"}, "notes_on_the_results": {"notes": ["The parameters are for atoms at rest. Velocities are for the γ ray of 77.3 keV. The splitting has the sign of eQVzz, for the ground level's tabulated quadrupole moment Q of +547 mb (Stone, IAEA, INDC(NDS)-0833, 2021). A site's number counts its element's sites in the structure's order.", "At Au1 the isomer shift comes out as +9.24 mm/s.", "At Au2 the isomer shift comes out as +8.37 mm/s.", "By Löwdin's projections in the DFT code, Au1's d orbitals hold 9.81 electrons, and dxy + dx²−y² − (dxz + dyz)/2 − dz² is +0.01, with z along the axis of Vzz; Au2's d orbitals hold 9.84 electrons, and dxy + dx²−y² − (dxz + dyz)/2 − dz² is 0.00, with z along the axis of Vzz. These counts move charge from anions to cations, so they compare only between sites with like neighbours, and to about 0.03 electron. A positive imbalance makes Vzz more positive, but uneven p orbitals, which aren't counted, often outweigh it.", "The isomer shift is against a source in Pt, from the density at the nucleus by a straight line that is fitted to the measured shifts of 12 sites. It misses those by nearly a fifth of their range, so the shift isn't given as a value."]}, "run_times": {"this_property": ["r²SCAN+rVV10 single point with electric field gradients (8 atoms, 120 k-points): 30 s on 4 vCPUs (Intel Xeon).", "r²SCAN+rVV10 single point (8 atoms, 120 k-points): 50 s on 4 vCPUs (Intel Xeon).", "Together these used 5.3 vCPU-minutes."]}}